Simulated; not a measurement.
{"formula": "BeTe", "space_group": "F-43m", "property": "point defect", "of": {"defect": "Li on Be's site"}, "method": {"name": "DD-RSH-CAM supercell at one k-point, with the atoms held where r²SCAN left them after a search in PBEsol, and corrected for its size", "program": "VASP 6.6.1, with our DFT code for the band gap and the permittivities, and pydefect 0.10.1 for the correction", "known_error": "Four deep acceptors' levels were 0.4 to 1.2 eV deeper than measured."}, "notes": ["Charges from +1 to −1 were calculated, in a supercell of 54 atoms whose images lie 12.0 Å apart. There, at one mean-value k-point, away from Γ, VASP relaxed six defect structures with PBEsol, and then, with r²SCAN, the best at each charge that the defect held. A relaxation stops, often at its first step in the second functional, once it is predicted to gain under 4 meV more in the first or 8 meV in the second, and that gain is counted. One that runs out of steps may have up to 50 meV left. The size correction (after Kumagai and Oba) uses a static permittivity of 8.2.", "Only the nearest neighbours are listed, so longer bonds may be left out.", "A shallow level's depth isn't the hybrid's own, since the model takes its mass and permittivity from the study in r²SCAN.", "The remaining notes are on the crystal's structure and ground state.", "The gap in r²SCAN is typically 20 to 30% too narrow, by our tests.", "With spin–orbit coupling a gap in r²SCAN is usually too narrow, so it needn't be nearer the real one than the gap without."], "caution": "Some of these results are doubtful; see the notes after them.", "structure": {"cell": {"a": 5.658}, "sites": [["Be", "4a", 0, 0, 0], ["Te", "4c", 0.25, 0.25, 0.25]], "relaxed_in": "r²SCAN", "starting_structure": "a calculated one from the Materials Project"}, "values": {"host_band_gap_eV": 2.94, "stable_charges": [0, -1], "transition_levels": [{"charges": "0/-1", "above_valence_band_eV": 0.13, "below_conduction_band_eV": 2.81, "kind": "shallow acceptor"}]}, "ground_state": {"method": "r²SCAN", "program": "our DFT code", "energy_above_hull_meV_per_atom": 0, "magnetic_order": "none"}, "notes_on_the_results": {"notes": ["VASP then ran DD-RSH-CAM on two of the defect's structures and on the perfect cell, with the atoms held. Those are the states that were stable in r²SCAN or might become so, and the hybrid hasn't tested any other charge. The valence-band top is the perfect cell's highest level, moved by r²SCAN's step from its k-point to the true top, and the gap of 2.9 eV is DD-RSH-CAM's by our DFT code. These values leave out spin–orbit coupling, which narrows the ground state's gap by 0.29 eV. DD-RSH-CAM's share of exact exchange falls from 100% at short range to 14% at long range, which is the inverse of the crystal's electronic permittivity, and is half way between at 0.4 Å.", "As the Fermi level rises through the gap, the defect's charge goes from 0 to −1. (0/−1) is shallow: no deeper state of its hole was found, and a hydrogen-like model with a calculated band mass of 0.64 free-electron masses binds it by roughly 0.13 eV. No positive state was found to be stable in the gap.", "Counting from the valence-band top, the study from r²SCAN's energies, in HSE06's gap of 2.7 eV, has (0/−1) shallow, about 0.13 eV from the valence-band top by a hydrogen-like model.", "At a charge of −1, it has 4 Te at 2.55 Å, where Be had 4 Te at 2.45 Å.", "In DD-RSH-CAM some of the charge is in a band at a charge of 0, so that state is left out.", "These further numbers aren't settled. A state at a charge of 0 isn't counted, since some of the charge is in a band. If it is counted, then by DD-RSH-CAM's own states, at 0 and −1, (0/−1) lies 0.48 eV above the valence-band top. The energy of so spread a hole depends on the cell. At its one k-point, the perfect crystal's highest filled level lies 0.14 eV below the valence-band top, and the hole gains up to 0.25 eV by exchange with itself."]}, "run_times": {"this_property": ["Our DFT code, r²SCAN DFPT permittivity and Born charges with their ground state (2 atoms, 6×6×6 k-mesh, 6×6×6 k-mesh for the density and further k-points of its own for the field's response): 8 s on 4 vCPUs (AMD EPYC).", "Our DFT code, RPA@r²SCAN dielectric matrix at one q-point with its ground state (2 atoms, 2×2×2 k-mesh, 407 empty bands, 150 eV screening cutoff): 3 s on 4 vCPUs (AMD EPYC).", "Our DFT code, DD-RSH-CAM single point (2 atoms, 6×6×6 k-mesh): 4 s on 16 vCPUs (AMD EPYC).", "Our DFT code, r²SCAN single point (2 atoms, 6×6×6 k-mesh): 3 s on 4 vCPUs (Intel Xeon).", "Our DFT code, HSE06 single point (2 atoms, 6×6×6 k-mesh): 4 s on 16 vCPUs (Intel Xeon).", "Our DFT code, r²SCAN single point with band energies (2 atoms, 7×7×7 k-mesh, bands at 4 k-points): 6 s on 4 vCPUs (Intel Xeon).", "Our DFT code, r²SCAN DFPT Γ-point phonons, permittivity and Born charges with their ground state (2 atoms, 6×6×6 k-mesh, 6×6×6 k-mesh for the density and further k-points of its own for the field's response): 9 s on 4 vCPUs (Intel Xeon).", "pydefect, finite-size charge corrections, 6 runs: 2 s each on 4 vCPUs (AMD EPYC), summing to 12 s.", "Its runs, timed or not, include those on the perfect crystal, and the semilocal search for the defect's structures."]}}